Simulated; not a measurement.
{"formula": "LiGaPaCl6", "space_group": "P-31c", "property": "magnetic ground state among collinear orders", "method": {"name": "r²SCAN+rVV10", "program": "dft", "known_error": "On compounds of Ce, Yb and the actinides in our tests, it told rightly whether a magnet has a net moment or is an antiferromagnet in 29 of 41, and gave moments to 30 of 43 that have no magnetic order. Its competing phases and elements may have used any of our builds. Put on one zero, their energies agreed within 0.13 meV per atom in nine of ten, but about one magnetic run in fifty ended in another state."}, "notes": ["The moments are spins alone, and a site's is that within a sphere whose radius is about 0.4 of its atom's shortest bond.", "The values with spin–orbit coupling rest on a further run, with no atom moved and the spins started along c. All the others leave it out.", "Few compounds of Pa have been made, so a missing competing phase is likelier than usual.", "A partly filled 5f shell has several states in r²SCAN, and a calculation can end in one that is up to 0.1 eV per atom above the lowest, with another gap and another ranking of the magnetic orders.", "The moments on protactinium are the spins alone, without the orbital moment, which opposes the spin and is usually as large or larger. The real moments on protactinium, and their order, may be quite different, or they may vanish.", "r²SCAN puts the filled 5f levels of protactinium too high and the empty ones too low, so the real gap may be much wider than r²SCAN's, as it was by 1.5 to 2 eV in our tests of three dioxides.", "With spin–orbit coupling a gap in r²SCAN+rVV10 is usually too narrow, so it needn't be nearer the real one than the gap without."], "caution": "Some of these results are doubtful; see the notes after them.", "structure": {"cell": {"a": 6.711, "c": 12.715}, "sites": [["Li", "2c", "1/3", "2/3", 0.25], ["Ga", "2b", 0, 0, 0], ["Pa", "2d", "2/3", "1/3", 0.25], ["Cl", "12i", 0.0091, 0.3661, 0.1329]], "relaxed_in": "r²SCAN+rVV10", "starting_structure": "a calculated one from the Alexandria database"}, "values": {"magnetic_order": "ferromagnetic", "kind_of_order_is_decided_in_this_method": false, "net_moment_μB_per_formula_unit": 1.0, "magnetisation_T": 0.047, "site_moments_μB": {"Pa": 0.93}, "with_spin_orbit": {"sizes_of_spin_moments_μB": {"Pa": 0.86}, "net_spin_moment_μB_per_formula_unit": 0.93}, "without_it_on_the_same_k_points": {"sizes_of_spin_moments_μB": {"Pa": 0.93}, "net_spin_moment_μB_per_formula_unit": 1.0}, "list_of_orders": [{"order": "parallel spins", "energy_meV_per_magnetic_atom": 0}, {"order": "spins opposed in none of the Pa–Pa pairs at 6.71 Å and half at 7.44 Å", "energy_meV_per_magnetic_atom": 0.0}, {"order": "spins opposed in none of the Pa–Pa pairs at 6.71 Å and all at 7.44 Å", "energy_meV_per_magnetic_atom": 0.0}, {"order": "spins opposed in 2/3 of the Pa–Pa pairs at 6.71 Å and 1/3 at 7.44 Å", "energy_meV_per_magnetic_atom": 0.1}]}, "ground_state": {"method": "r²SCAN+rVV10", "program": "dft", "energy_above_hull_meV_per_atom": 64}, "notes_on_the_results": {"notes": ["By their coarse meshes of k-points, the list's energies can be several meV off.", "The lowest orders that were compared lie within 1 meV per magnetic atom of each other, so in this method the crystal would order only below about 10 K, if at all, unless other pairs of spins couple more strongly.", "The magnetic order is undecided, since the lowest states are too close to rank with confidence. One of them has opposed spins and no net moment, and the values are for another.", "This is the lowest state found from seven collinear starts. The list's distances and energies, per Pa, are from rougher runs with fewer k-points, on the structure relaxed from parallel spins. The list leaves out further states, from +0.1 up."]}}